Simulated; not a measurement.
{"material": "amorphous Si₈₂N₁₃C₅ at 2.309 g/cm³", "family": "covalent amorphous films", "design": {"base": "Si", "second": "C", "second_percent": 5, "third": "N", "third_percent": 13, "fourth": null, "fourth_percent": 0, "packing": 94}, "nominal_atomic_percent": {"C": 5.0, "N": 13.0, "Si": 82.0}, "method": "One cell of this glass, which learned potentials quenched from the melt and DFT then relaxed. One cell's values scatter about the glass's. Springs hindered gas molecules from forming while it was hot, and where there is Si they also hinder any O from bonding to C or H. The density is an input. So fast a quench leaves far more dangling bonds than a real film has, and the composition may really crystallise or unmix. VASP then calculated the cells in r²SCAN+rVV10 at one k-point, without spin. A cell counts as relaxed if no force is over 0.15 eV/Å. A learned potential proposes how the ions follow a strain or a field, and directions in which it slides are pinned. That can leave one cell's modulus a fifth too high. The moduli are Voigt's averages, an upper bound. Neighbours are counted within 0.4 Å of the sum of their covalent radii but not across four-membered rings, and their means are over the atoms other than hydrogen. The mean bond length averages each kind of bond's median, and leaves out bonds to hydrogen. The formation energy is from the elements' crystals and molecules, whose runs had their own cutoff and k-meshes, with no correction. The electrons' responses are plain r²SCAN's. The spectrum is of independent electrons on a finer mesh, with the empty bands raised by HSE06's shift. The index is at 633 nm, from ε∞ in a finite field, with that spectrum's dispersion. A defect's absorption can pull a cell's index below √ε∞.", "check_against_measurements": {"summary": "Against measurements on deposited films, at their measured densities, this method's mean error, and its root-mean-square error in a change, were: Young's modulus 15% high and 31% (9 cases, and 4 with no value); index 31% high and 76% (10 cases, and 7 with no value); dielectric constant κ 4% low and 23% (13 cases, and 1 with no value). Over amorphous materials of all sorts, they were 1% high and 2% for 50 bond lengths, and 1% high and 13% for 53 coordination numbers. The index did no better than predicting no change. No formation energy or thermal conductivity was compared.", "properties": {"Young's modulus": {"bar": "missed, with an error in a change of 31%, against a bar of 22% and 143% for predicting no change", "least_change_taken_as_resolved": "37%"}, "dielectric constant κ": {"bar": "missed, with an error in a change of 23%, against a bar of 15% and 40% for predicting no change", "least_change_taken_as_resolved": "27%"}, "mean bond length": {"bar": "missed, with an error in a change of 2.7% among films, against a bar of 2% and 22% for predicting no change", "least_change_taken_as_resolved": "4%"}, "mean coordination number": {"bar": "missed, with an error in a change of 13% (15% among films), against a bar of 10% and 69% for predicting no change", "least_change_taken_as_resolved": "17%"}}, "failed": {"refractive index": "an error in a change of 76%, against a bar of 3.5% and 18% for predicting no change"}}, "doubts": ["Its gap in r²SCAN is under 0.25 eV on the spectrum's finer mesh, and defect levels often inflate such a cell's ε∞, which here is 15.5."], "atoms_in_the_cell": {"C": 5, "N": 14, "Si": 84}, "density_g_per_cm3": 2.309, "youngs_modulus_gpa": 120.569, "mean_coordination": 3.748, "mean_bond_length_angstrom": 2.202, "formation_energy_ev_per_atom": 0.025, "pressure_gpa": -3.322, "bulk_modulus_gpa": 74.393, "shear_modulus_gpa": 49.016, "electronic_dielectric_constant": 15.497, "hse06_gap_between_levels_at_gamma_ev": 0.507, "failures": [], "structure_from_the_learned_potential": {"cubic_cell_side_angstrom": 12.344, "positions_angstrom": {"C": [[3.536, 0.925, 10.523], [7.093, 3.077, 5.228], [5.438, 2.949, 10.104], [7.511, 10.748, 2.819], [7.848, 0.188, 5.378]], "N": [[6.138, 4.457, 7.63], [11.369, 4.6, 5.952], [7.694, 11.065, 7.774], [9.592, 3.91, 3.956], [2.831, 0.878, 5.933], [5.834, 5.854, 5.613], [5.329, 12.128, 6.951], [9.568, 2.475, 6.414], [6.264, 12.228, 9.825], [2.654, 5.24, 0.639], [7.053, 1.698, 7.78], [6.009, 1.076, 12.311], [4.181, 2.357, 7.976], [8.634, 5.215, 6.259]], "Si": [[2.434, 9.937, 9.915], [5.185, 9.901, 0.115], [2.506, 3.984, 3.677], [2.252, 4.285, 6.088], [1.371, 4.165, 0.016], [7.968, 1.83, 6.271], [7.062, 6.411, 10.254], [5.408, 2.262, 4.862], [6.22, 4.508, 2.525], [1.544, 0.491, 4.752], [7.001, 4.663, 6.14], [8.519, 12.139, 3.636], [9.782, 4.032, 5.669], [3.597, 2.42, 6.347], [6.862, 10.736, 10.688], [0.65, 12.326, 8.386], [0.068, 10.434, 9.62], [1.747, 3.983, 10.098], [0.099, 3.553, 6.858], [7.749, 1.173, 0.116], [2.863, 12.097, 9.186], [3.855, 5.902, 11.838], [12.118, 12.036, 6.19], [5.708, 11.032, 2.196], [10.934, 11.913, 10.928], [5.41, 1.139, 10.713], [2.133, 11.232, 3.053], [1.296, 1.92, 0.954], [4.897, 0.84, 1.323], [0.02, 11.008, 1.974], [2.519, 9.094, 4.105], [7.306, 9.658, 4.391], [10.617, 10.179, 5.81], [9.688, 8.536, 7.612], [11.534, 6.322, 5.78], [3.495, 9.814, 6.115], [9.24, 6.848, 5.936], [3.71, 8.633, 8.217], [2.458, 5.874, 2.275], [8.962, 3.178, 11.909], [7.683, 9.556, 8.684], [4.074, 7.506, 2.907], [5.993, 7.844, 8.617], [11.26, 1.292, 9.266], [2.835, 10.348, 12.21], [10.307, 2.282, 1.262], [5.907, 6.415, 3.962], [8.371, 10.938, 6.167], [10.487, 10.742, 3.429], [5.11, 7.611, 0.693], [0.353, 7.423, 10.948], [4.552, 2.849, 2.797], [8.362, 1.58, 2.268], [8.023, 7.51, 3.952], [6.571, 0.021, 8.129], [7.236, 4.593, 0.439], [11.008, 6.135, 1.796], [11.776, 0.561, 0.573], [11.933, 3.556, 9.248], [7.347, 6.907, 0.232], [10.975, 3.858, 2.854], [0.812, 2.44, 3.288], [5.924, 0.026, 5.302], [9.013, 7.622, 1.776], [5.839, 2.908, 8.3], [2.967, 0.463, 12.327], [11.678, 5.527, 11.985], [10.108, 4.692, 10.415], [8.79, 11.386, 11.997], [0.588, 7.353, 2.409], [5.725, 4.548, 11.038], [3.604, 12.001, 6.974], [5.255, 5.982, 7.277], [10.993, 1.615, 6.95], [2.331, 6.253, 10.004], [0.874, 9.038, 0.65], [3.606, 2.594, 9.624], [5.099, 10.368, 4.402], [0.355, 8.197, 4.682], [0.758, 7.455, 7.048], [8.935, 10.052, 1.76], [2.853, 6.401, 7.665], [7.95, 3.39, 3.589], [11.752, 8.337, 8.834]]}}, "structure_relaxed_by_dft": {"cubic_cell_side_angstrom": 12.344, "positions_angstrom": {"C": [[3.512, 0.937, 10.47], [7.1, 3.011, 5.173], [5.467, 2.956, 10.102], [7.526, 10.744, 2.829], [7.954, 0.131, 5.376]], "N": [[6.157, 4.426, 7.63], [11.323, 4.663, 5.962], [7.8, 10.997, 7.77], [9.583, 3.922, 3.91], [2.877, 0.933, 5.9], [5.772, 5.778, 5.607], [5.391, 12.085, 6.952], [9.607, 2.453, 6.332], [6.281, 12.225, 9.807], [2.755, 5.309, 0.639], [7.104, 1.674, 7.763], [5.976, 1.026, 12.297], [4.207, 2.367, 7.951], [8.569, 5.125, 6.231]], "Si": [[2.347, 9.94, 9.867], [5.171, 9.948, 0.115], [2.551, 4.01, 3.627], [2.27, 4.346, 6.012], [1.491, 4.191, 0.039], [8.01, 1.795, 6.237], [7.128, 6.653, 10.12], [5.436, 2.193, 4.837], [6.18, 4.552, 2.505], [1.59, 0.589, 4.712], [6.946, 4.573, 6.104], [8.547, 12.177, 3.582], [9.762, 4.026, 5.624], [3.639, 2.471, 6.318], [6.81, 10.74, 10.71], [0.612, 12.185, 8.273], [12.283, 10.363, 9.583], [1.842, 4.063, 10.116], [0.104, 3.575, 6.777], [7.715, 1.105, 0.095], [2.832, 12.1, 9.126], [3.919, 5.996, 11.784], [12.163, 12.077, 6.014], [5.697, 11.039, 2.223], [10.91, 11.938, 10.882], [5.401, 1.134, 10.687], [2.176, 11.34, 3.018], [1.353, 1.975, 0.916], [4.863, 0.808, 1.328], [0.1, 11.156, 1.868], [2.369, 9.216, 4.161], [7.332, 9.642, 4.412], [10.896, 10.165, 5.387], [9.002, 7.694, 8.61], [11.352, 6.394, 6.061], [3.484, 9.883, 6.088], [9.034, 6.822, 6.217], [3.583, 8.626, 8.162], [2.505, 5.929, 2.287], [8.839, 3.154, 11.923], [7.508, 9.547, 8.755], [4.05, 7.579, 2.97], [5.814, 7.929, 8.544], [11.309, 1.255, 9.164], [2.823, 10.35, 12.164], [10.343, 2.325, 1.205], [5.877, 6.437, 3.991], [8.464, 10.827, 6.14], [10.546, 10.961, 3.211], [5.147, 7.667, 0.713], [0.389, 7.442, 11.002], [4.569, 2.832, 2.779], [8.361, 1.618, 2.209], [8.013, 7.49, 4.06], [6.652, 12.332, 8.112], [7.216, 4.659, 0.43], [11.007, 6.159, 1.861], [11.828, 0.652, 0.459], [12.11, 3.481, 9.197], [7.396, 6.953, 0.225], [10.983, 3.88, 2.838], [0.842, 2.487, 3.252], [6.007, 12.308, 5.304], [9.018, 7.621, 1.848], [5.878, 2.874, 8.293], [2.953, 0.468, 12.285], [11.825, 5.543, 12.123], [10.485, 4.32, 10.666], [8.782, 11.352, 11.971], [0.562, 7.383, 2.499], [5.806, 4.607, 10.954], [3.645, 12.042, 6.951], [5.224, 5.927, 7.295], [11.036, 1.608, 6.853], [2.381, 6.351, 9.983], [0.879, 9.08, 0.699], [3.638, 2.624, 9.597], [5.138, 10.319, 4.42], [0.136, 8.304, 4.882], [0.602, 7.423, 7.297], [8.956, 10.054, 1.744], [2.813, 6.418, 7.637], [7.929, 3.42, 3.537], [11.457, 8.22, 9.063]]}}, "run_times": ["melt and quenches on learned NEPs in LAMMPS, and an anneal on PET-MAD-S 1.6, 6 runs (97 to 104 atoms): 3,921 to 4,773 s each on 4 vCPUs (AMD EPYC).", "r²SCAN+rVV10 relaxation in VASP, 6 runs (97 to 104 atoms): 535 to 1,389 s each on 16 vCPUs (AMD EPYC, Intel Xeon).", "r²SCAN response to a field in VASP, with no result: 76 s on 16 vCPUs (Intel Xeon).", "r²SCAN+rVV10 elastic constants in VASP, 6 runs (97 to 104 atoms): 713 to 1,786 s each on 16 vCPUs (AMD EPYC, Intel Xeon).", "HSE06 levels in VASP, 4 runs (97 to 104 atoms): 104 to 162 s each on 16 vCPUs (AMD EPYC, Intel Xeon).", "r²SCAN optical spectrum in VASP, 4 runs (97 to 104 atoms): 540 to 958 s each on 16 vCPUs (AMD EPYC).", "r²SCAN response to a field in VASP, 3 runs (97 to 103 atoms): 2,160 to 3,007 s each on 16 vCPUs (AMD EPYC).", "r²SCAN+rVV10 force constants in VASP, 3 runs (97 to 103 atoms): 914 to 1,218 s each on 16 vCPUs (AMD EPYC)."]}